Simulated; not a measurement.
{"formula": "CaCo2B2N", "space_group": "I4/mmm", "property": "magnetocrystalline anisotropy and orbital moments", "method": {"name": "r²SCAN with spin–orbit coupling, in the projected form, by second variation, summed by tetrahedra", "program": "dft", "known_error": "On 20 ferromagnetic metals in our tests, given their measured structures and orders, it had the measured easy direction for 16 and the anisotropy constant within a factor of two for 10, but another order can reverse its sign. r²SCAN has no unique form for spins that can tilt. On 60 random magnets with small cells, in the DFT code but with smearing, older PAW data and coarser k-meshes, the spin–orbit part in its multicollinear form, which we trust less, differed from the projected form's by a median of 21%, and had the other sign for 6. In the projected form, second variation came within 10% of self-consistent runs for 56 of the 58 of those that had both."}, "notes": ["The anisotropy is for 0 K, and includes the dipolar energy. We haven't tested the orbital moments against measurements.", "The remaining notes are on the crystal's structure and ground state.", "r²SCAN can give a metal moments that are too large, or that the real one lacks, and can choose the wrong order.", "r²SCAN puts the magnetic metals Cr, Fe and Co too low in energy beside many of their compounds, so this crystal's energy above the hull may be too high."], "values": {"anisotropy_constant_MJ_per_m3": 0.13, "anisotropy_energy_meV_per_magnetic_atom": 0.025, "easy_axis": "c", "direction_is_clear_of_the_k_point_error": false, "orbital_moments_μB": {"spins along c": {"Co": 0.036}, "spins along a": {"Co": 0.051}}}, "structure": {"cell": {"a": 3.447, "c": 10.457}, "sites": [["Ca", "2a", 0, 0, 0], ["Co", "4d", 0, 0.5, 0.25], ["B", "4e", 0, 0, 0.3628], ["N", "2b", 0, 0, 0.5]], "relaxed_in": "r²SCAN", "starting_structure": "a calculated one, made by putting other elements into a structure from the Materials Project or the Crystallography Open Database and relaxing it with the learned potential PET-OMat"}, "ground_state": {"method": "r²SCAN", "program": "dft", "energy_above_hull_meV_per_atom": 74, "magnetic_order": "antiferromagnetic"}, "notes_on_the_results": {"notes": ["In the calculated order, spins are parallel out to 4.87 Å, and opposed in all of the Co–Co pairs at 5.23 Å and in none at 5.45 Å. The real crystal's pattern can be another.", "Spin–orbit coupling is added to the collinear state by second variation. In r²SCAN the spin moments within atomic spheres are Co ±0.92, B ±0.04 μB.", "The easy axis comes out as c. Spins at right angles to it, along a, cost 0.0253 meV per magnetic atom more, so K = 0.130 MJ/m³, to within about 0.072 from the k-points and how they are summed. K is too near its error, so which direction is easier isn't settled.", "In meV per magnetic atom, the energy along a less that along c is made of +0.050 from spin–orbit coupling in second variation with smearing, −0.008 from removing the smearing and −0.017 from the dipolar fields between the atoms (without a sample's shape). Half the change in each element's spin–orbit energy is Ca −0.001, Co +0.052, B +0.000, N +0.000. That splits what two elements cause together equally between them, and would add up to the first part if second order were exact.", "Orbital moments are means over a site's atoms, projected on orthogonalised (Löwdin) atomic orbitals, in second variation, and positive where parallel to the atom's spin.", "The dipolar part is summed over the spin density of the run without spin–orbit coupling. It leaves out each atom's field on itself, taking an atom to be all the points that lie nearest to it. With touching spheres as the atoms, it would be −0.018 meV per magnetic atom, in place of −0.017.", "In its projected form, r²SCAN sees the spin density only along the direction that is being tested, so a tilt of the spins away from that direction has no exchange field.", "The finest k-mesh has 3,456 points. The directions' energies are summed on it by tetrahedra, which have no smearing but converge more slowly with the k-mesh. The density, the spin and orbital moments and the elements' shares have a Gaussian smearing of 0.1 eV. The PAW data and the cutoff, of 561 eV, are the defaults of the DFT code."]}, "run_times": {"this_property": ["r²SCAN single point (12 atoms, 432 k-points, spin-polarised): 17 s on 4 vCPUs (Intel Xeon).", "NumPy and SciPy, dipolar sum over the spin density: 4 s on 4 vCPUs (Intel Xeon).", "r²SCAN single point with force-theorem magnetic anisotropy, continued from the converged state (12 atoms, 432 k-points, 3,456-point k-mesh for the non-self-consistent bands, spin-polarised): 4.0 min on 4 vCPUs (Intel Xeon).", "Together these used 17 vCPU-minutes."]}}